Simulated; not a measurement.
{"formula": "Ti8TaBi2", "space_group": "C2/m", "property": "relaxed structure and formation energy", "method": {"name": "r²SCAN", "program": "dft", "known_error": "On alloys and other crystals with few anions or none in our tests, it missed measured formation enthalpies by 0.05 eV per atom and volumes by 1.5% on average. Its competing phases and elements may have used any of our builds. Put on one zero, their energies agreed within 0.13 meV per atom in nine of ten, but about one magnetic run in fifty ended in another state."}, "notes": ["A learned potential took the relaxation's first steps, and DFT finished it. No distortion of lower symmetry was looked for, except any that an order of spins or orbitals brings, so the crystal may be unstable against one.", "The values with spin–orbit coupling rest on a further run, with no atom moved and the spins started along c. All the others leave it out. In our tests on four compounds of Pb, formation energies lay 0.12 eV per atom below measured enthalpies on average without the coupling, and 0.03 below with it.", "The hull is built from a list of measured and predicted phases of these elements, in the same method. Most of those were relaxed by a learned potential and then loosely by DFT, which in a few left the potential's cell as it was.", "In our tests the cohesive energies of 22 transition metals missed by 0.4 eV per atom on average, and a compound carries its elements' errors in proportion.", "Without spin–orbit coupling, which lowers free atoms of Tl, Pb, Bi and Po, the cohesive energy is too high.", "The states at the Fermi level are averaged over about 0.1 eV.", "A label such as Ti1 counts that element's sites, in the structure's order.", "The formation energy is relative to ω-Ti (lower in r²SCAN than its usual form), bcc Ta and rhombohedral Bi.", "Our list of phases has no other structure of this formula, so none was compared.", "r²SCAN can give a metal moments that are too large, or that the real one lacks, and can choose the wrong order."], "caution": "Some of these results are doubtful; see the notes after them.", "values": {"formation_energy_eV_per_atom": -0.118, "energy_above_hull_meV_per_atom": 21, "cohesive_energy_eV_per_atom": 4.66, "band_gap_eV": 0.0, "states_at_fermi_level_per_eV_per_atom": 0.61, "unenhanced_sommerfeld_coefficient_mJ_per_K2_per_mol_of_atoms": 1.45, "density_g_per_cm3": 7.99, "volume_Å3_per_atom": 18.55, "magnetic_order": "antiferromagnetic", "kind_of_order_is_decided_in_this_method": true, "net_moment_μB_per_formula_unit": 0.0, "formation_energy_with_spin_orbit_eV_per_atom": -0.095, "band_gap_with_spin_orbit_eV": 0.0, "states_at_fermi_level_with_spin_orbit_per_eV_per_atom": 0.62, "dimensions_of_bonding": 3, "is_polar": false, "nearest_neighbours_Å": {"Ti–Ti": 2.7, "Ti–Ta": 2.82, "Ti–Bi": 2.88}, "neighbours": {"Ti1": "8 Ti (5 at 2.81 to 3.00 and 3 at 3.41 Å), 1 Ta at 2.82 Å and 3 Bi (2 at 2.94 and 1 at 3.10 Å)", "Ti2": "10 Ti at 2.83 to 3.45 Å, 3 Bi (1 at 2.88 and 2 at 3.22 Å) and 1 Ta at 2.94 Å", "Ti3": "9 Ti (4 at 2.70 to 2.99 and 5 at 3.41 to 3.45 Å), 2 Ta at 2.82 Å and 3 Bi (2 at 2.95 and 1 at 3.12 Å)", "Ti4": "8 Ti at 2.70 to 3.33 Å, 2 Bi at 2.89 and 3.17 Å and 2 Ta at 3.30 Å", "Ta": "12 Ti (6 at 2.82, 2 at 2.94 and 4 at 3.30 Å) and 2 Bi at 3.21 Å", "Bi": "11 Ti at 2.88 to 3.22 Å and 1 Ta at 3.21 Å"}, "shortest_distances_of_other_pairs_Å": {"Bi–Bi": 3.67}, "lowest_mixture_of_other_formulas": [{"formula": "Ti3Bi", "space_group": "C2/m", "share_of_atoms": 0.727, "formation_energy_eV_per_atom": -0.189, "structure_is_from": "our own calculations"}, {"formula": "Ti", "share_of_atoms": 0.182}, {"formula": "Ta", "space_group": "P-42_1m", "share_of_atoms": 0.091, "formation_energy_eV_per_atom": -0.01, "lies_below_the_elements_reference": true, "structure_is_from": "the Materials Project"}], "energy_above_that_mixture_meV_per_atom": 21}, "structure": {"cell": {"a": 13.679, "b": 4.792, "c": 7.425, "beta": 123.02}, "sites": [["Ti", "4i", 0.0829, 0, 0.4405], ["Ti", "4i", 0.1753, 0, 0.8872], ["Ti", "4i", 0.3721, 0, 0.834], ["Ti", "4i", 0.4598, 0, 0.2599], ["Ta", "2a", 0, 0, 0], ["Bi", "4i", 0.2769, 0, 0.3442]], "relaxed_in": "r²SCAN", "before_relaxation": {"source": "a calculated one from the Alexandria database", "space_group": "C2/m", "cell": {"a": 13.6, "b": 4.812, "c": 7.455, "beta": 122.9}, "sites": [["Ti", "4i", 0.0792, 0, 0.4373], ["Ti", "4i", 0.1704, 0, 0.8844], ["Ti", "4i", 0.3733, 0, 0.8348], ["Ti", "4i", 0.4582, 0, 0.2589], ["Ta", "2a", 0, 0, 0], ["Bi", "4i", 0.2775, 0, 0.3468]]}}, "notes_on_the_results": {"notes": ["Against the structure on which the magnetic orders were first compared, the lowest one's relaxation strains the crystal by up to 1.4% and shifts atoms by up to 0.08 Å."]}, "run_times": {"relaxation_and_ground_state": ["The learned potential PET-MAD, first guess at the structure, which DFT may not use (11 atoms): 14 s on 4 vCPUs (Intel Xeon).", "r²SCAN single point, 2 runs (11 atoms): 13 s (189 k-points, light settings) and 17 s (45 k-points, spin-polarised) on 4 vCPUs (AMD EPYC).", "r²SCAN single point, 61 runs (spin-polarised): from 9 s (11 atoms, 189 k-points, light settings) to 90 s (22 atoms, 245 k-points) on 16 vCPUs, summing to 25 min.", "r²SCAN relaxation, 3 runs (spin-polarised): from 69 s (11 atoms, 192 k-points, 13 steps) to 78 s (22 atoms, 100 k-points, 7 steps) on 16 vCPUs (AMD EPYC), summing to 3.6 min.", "r²SCAN single point (11 atoms, 189 k-points, spin-polarised, light settings): 28 s on 16 vCPUs (AMD EPYC).", "r²SCAN single point with band energies (22 atoms, 288 k-points, bands at 168 k-points, spin-polarised): 1.9 min on 16 vCPUs (AMD EPYC).", "r²SCAN single point with density of states (22 atoms, 54 k-points, 432-point k-mesh for the density of states, spin-polarised): 47 s on 16 vCPUs (Intel Xeon).", "r²SCAN+SOC single point with density of states (22 atoms, 54 k-points, 432-point k-mesh for the density of states): 3.0 min on 16 vCPUs (AMD EPYC).", "Together these used 9.3 vCPU-hours."]}}